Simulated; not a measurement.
{"molecule": "TaHF", "what": "How fluorohydridotantalum ionises, takes up an electron and breaks into ions, in the gas", "formula": "HFTa", "about": "Each species is calculated as one molecule in vacuum, in its lowest form found. Molecules are chosen to fill series, and some have never been made.", "series": ["The ions of MHF, in the gas", "The ions of TaFX, in the gas", "The ions of TaHX, in the gas", "The ions of TaHₙF, in the gas", "The ions of TaH₂₋ₙFₙ, in the gas", "The ions of TaHFₙ, in the gas", "Ions by the loss of H from MHF, in the gas", "Ions by the loss of X from TaFX, in the gas", "Ions by the loss of H from TaHX, in the gas", "Ions by the loss of H from TaHFₙ, in the gas", "Ions by the loss of F from MHF, in the gas", "Ions by the loss of F from TaFX, in the gas", "Ions by the loss of X from TaHX, in the gas", "Ions by the loss of F from TaHₙF, in the gas", "Ions by the loss of F from TaHFₙ, in the gas"], "method": {"program": "PySCF 2.15.1, with density fitting. Our own code converges most of its orbitals, by direct minimisation, moves the atoms, and does some of its sums in a faster order.", "structures": "Relaxed in ωB97X-D3(BJ) and def2-TZVP (def2-SVP on C and H past 12 atoms), with core potentials beyond Kr, and with diffuse s and p functions for an anion. Differences of its forces gave the harmonic vibrations. Hirshfeld's charges and spins rest on spherical, spin-restricted Hartree–Fock atoms in their ground configurations, with fractional fillings.", "search": "A neutral's shapes, conformers and spins were searched with the learned potential OrbMol-v2, and then with DFT. Each ion was relaxed in its likely spins, first in def2-SVP, from the neutral's structure, from forms that the potential proposed and, with up to 8 atoms, from stretched and bent ones. It's the lowest form that any start reached, even if its bonds changed. Other isomers weren't searched for, and may lie lower.", "energies": "Differences of single points on those structures, with all electrons and scalar relativity (X2C), in x2c-TZVPPall with diffuse s, p and d functions (on H, x2c-TZVPall with a diffuse s). Each electronic state is the lowest found in ωB97X-D3(BJ), and the other methods start from it. Open shells are unrestricted, and so is a singlet where that was found to lower it. The main method is ωB97M-V, whose VV10 term is added after convergence, and B2GP-PLYP is a double hybrid. Each species has the spin that is lowest in ωB97M-V, unless all three other functionals put another lower. PBE0, and r²SCAN more so, tend to spread a hole or an extra electron too widely, which makes such ions too stable. An anion counts only if it holds its electron, in ωB97M-V and at its own structure, since the energy of one that doesn't depends on the basis.", "CCSD(T)": "On BHandHLYP's determinant of the same state, in x2c-QZVPPall with diffuse s to f functions (on H, x2c-TZVPPall with diffuse s and p). The empty orbitals are cut to the natural ones with fillings over about 10⁻⁴, and MP2 adds the rest. The valence is correlated, with the outer core of groups 1 to 12 and the filled d shell of groups 13 and 14. It isn't extrapolated to a complete basis.", "shared_terms": "Every method's value includes the same spin–orbit shift, from two-component X2C with Boettger's screening, in a split-valence basis, with 30% exact and 70% non-collinear Slater exchange, whose spin part is scaled where a transition metal's spin would otherwise change. In tests that scaling itself lowered a state by up to 0.14 eV (2% of an ionisation energy), and which states had it isn't recorded. The shift can also miss much of a degenerate level's lowering, which matters most in small radicals of heavy metals. Adiabatic values and thresholds are for 0 K, with the same unscaled zero-point energies. Vertical ones have none. An affinity is positive where the anion lies below the neutral.", "neutrals_whose_search_was_refined_in_PBE0-D3(BJ)_in_dft": ["TaF", "TaH"]}, "checks_against_measurements": ["On 24 measured vertical ionisation energies of transition metals' compounds (d⁰ and d¹⁰ halides and oxides, metallocenes and two carbonyls), ωB97M-V is off by a mean of 0.22 eV (2.3%), which passes the limit of 5% that was set beforehand, as do its trends. It had no case like this one, so this counts as unchecked.", "On 23 measured adiabatic ionisation energies of transition metals' compounds (small oxides, carbonyls, Cp compounds and three monofluorides), ωB97M-V is off by a mean of 0.22 eV (2.9%), which passes the limit of 5% that was set beforehand, as do its trends. It had no case like this one, so this counts as unchecked.", "On 36 measured adiabatic electron affinities of transition metals' compounds (mostly oxides and carbonyls, with only two halides), ωB97M-V is off by a mean of 0.20 eV (9.8%), which passes the limit of 12% that was set beforehand, as do its trends. It had no case like this one, so this counts as unchecked.", "On 14 measured vertical detachment energies (two thirds of them of metal halides' closed-shell anions), ωB97M-V is off by a mean of 0.13 eV (2.7%), but that is too few to judge. It gave no value for 1 more. Its mean signed error is -2.0%, and its largest is 0.22 eV. Its differences between related molecules are 17% off, and 5 of the 5 that are clearly not zero have the right sign. The other methods' mean errors are PBE0-D3(BJ) 11.1% on 14, r²SCAN-D4 15.0% on 14, B2GP-PLYP-D3(BJ) 5.4% on 14, CCSD(T) 1.2% on 14.", "On 16 measured thresholds of dissociative ionisation (of halomethanes, three hydrides and three carbonyls), ωB97M-V is off by a mean of 0.25 eV (2.1%), which passes the limit of 3% that was set beforehand, as do its trends. It had no case like this one, so this counts as unchecked.", "Vertical affinities and the other thresholds have no check of their own."], "check_of_the_search": "120 of these molecules, of up to 25 atoms, were drawn at random and calculated again from other starts, with twice the search. Of 63 main-group ones, 59 kept their ionisation energies and adiabatic affinity within 0.05 eV (about 0.5% of an ionisation energy), and in 1 a value changed by over 0.2 eV or only one search found the ion. Of 57 with a transition metal, 54 kept their ionisation energies and adiabatic affinity within 0.05 eV (about 0.5% of an ionisation energy), and in none a value changed by over 0.2 eV or only one search found the ion.", "check_in_a_second_code": "Psi4 1.11 repeated ωB97M-V's single points for 56 small molecules drawn at random, from its own first guess and with no search for the electronic state. Of 99 adiabatic ionisation energies and affinities, 88 agree within 0.02 eV (about 0.2% of an ionisation energy, or 1% of an affinity), and 9 differ by over 0.1 eV. In 8 of those Psi4's total energies are the higher, as they would be if it stopped in a higher state. The median difference is 0.3 meV. ", "doubts": ["Some of these results are doubtful; see the notes after them."], "ionisation": {"vertical_ionisation_energy": {"eV": {"ωB97M-V": 7.84, "PBE0-D3(BJ)": 7.95, "r²SCAN-D4": 7.91, "B2GP-PLYP-D3(BJ)": 7.8, "CCSD(T)": 7.85}, "agreement": "They agree on its sign, and span 0.15 eV (2% of ωB97M-V's).", "of_which_eV": {"spin–orbit": -0.08}}, "adiabatic_ionisation_energy": {"eV": {"ωB97M-V": 7.51, "PBE0-D3(BJ)": 7.6, "r²SCAN-D4": 7.56, "B2GP-PLYP-D3(BJ)": 7.5, "CCSD(T)": 7.56}, "agreement": "They agree on its sign, and span 0.10 eV (1% of ωB97M-V's).", "of_which_eV": {"zero-point": 0.03, "spin–orbit": -0.02}}, "the_ion's_relaxation_from_the_neutral's_structure_in_ωB97M-V_eV": -0.41, "the_orbital_that_is_emptied_in_ωB97M-V": {"percent_on": {"Ta 5d": 84, "Ta 6s": 7, "beyond the free atoms' filled and partly filled shells": 6}, "rms_radius_Å": 1.4, "without_that_electron_it_is_a": "triplet"}}, "attachment": {"vertical_electron_affinity": {"eV": {"ωB97M-V": 1.09, "PBE0-D3(BJ)": 0.92, "r²SCAN-D4": 0.88, "B2GP-PLYP-D3(BJ)": 0.98, "CCSD(T)": 1.13}, "agreement": "They agree on its sign, and span 0.25 eV (23% of ωB97M-V's).", "of_which_eV": {"spin–orbit": 0.14}}, "adiabatic_electron_affinity": {"eV": {"ωB97M-V": 1.17, "PBE0-D3(BJ)": 0.95, "r²SCAN-D4": 0.87, "B2GP-PLYP-D3(BJ)": 1.07, "CCSD(T)": 1.21}, "agreement": "They agree on its sign, and span 0.34 eV (29% of ωB97M-V's).", "of_which_eV": {"zero-point": 0.03, "spin–orbit": 0.16}}, "anion's_vertical_detachment_energy": {"eV": {"ωB97M-V": 1.28, "PBE0-D3(BJ)": 1.07, "r²SCAN-D4": 1.0, "B2GP-PLYP-D3(BJ)": 1.15, "CCSD(T)": 1.27}, "agreement": "They agree on its sign, and span 0.28 eV (22% of ωB97M-V's).", "of_which_eV": {"spin–orbit": 0.17}}, "the_ion's_relaxation_from_the_neutral's_structure_in_ωB97M-V_eV": -0.04, "the_extra_electron's_orbital_in_the_relaxed_anion_in_ωB97M-V": {"percent_on": {"Ta 6s": 59, "Ta 5d": 30, "beyond the free atoms' filled and partly filled shells": 8}, "rms_radius_Å": 2.2, "without_that_electron_it_is_a": "quartet"}}, "breaking": {"a_threshold_is": "The least energy that an electron has to bring, for two parts at rest in their lowest forms. An ion can appear later than that, since no barrier or rate of breaking is calculated, and attachment happens only at the molecule's resonances, which aren't calculated either. A negative threshold means that the step gives out energy. To break a bond into neutrals or an ion pair, an electron usually has to excite the molecule first, which can take several eV more than the energy given. Only the breaks that are listed were calculated, and another, such as one within a ligand or the loss of H2 or HX, may need less.", "breaks": [{"parts": [{"species": "TaF", "name": "tantalum monofluoride", "spins": {"TaF": "triplet", "TaF⁺": "quartet", "TaF⁻": "quartet"}, "in_ωB97M-V_eV": {"adiabatic ionisation energy": 7.74, "adiabatic electron affinity": 0.55}}, {"species": "H", "name": "hydrogen atom", "spins": {"H": "doublet", "H⁺": "singlet", "H⁻": "singlet"}, "in_ωB97M-V_eV": {"adiabatic ionisation energy": 13.45, "adiabatic electron affinity": 0.76}}], "thresholds": [{"bond dissociation energy at 0 K": "TaHF → TaF + H", "eV": {"ωB97M-V": 2.68, "PBE0-D3(BJ)": 2.92, "r²SCAN-D4": 3.11, "B2GP-PLYP-D3(BJ)": 2.74, "CCSD(T)": 2.65}, "agreement": "They agree on its sign, and span 0.46 eV (17% of ωB97M-V's).", "of_which_eV": {"zero-point": -0.13, "spin–orbit": -0.2}}, {"dissociative ionisation": "e⁻ + TaHF → TaF⁺ + H + 2 e⁻", "eV": {"ωB97M-V": 10.43, "PBE0-D3(BJ)": 10.37, "r²SCAN-D4": 10.44, "B2GP-PLYP-D3(BJ)": 10.32, "CCSD(T)": 10.36}, "agreement": "They agree on its sign, and span 0.12 eV (1% of ωB97M-V's).", "of_which_eV": {"zero-point": -0.13, "spin–orbit": -0.01}, "dissociation_energy_of_TaHF⁺_into_these_in_ωB97M-V_eV": 2.91}, {"dissociative ionisation": "e⁻ + TaHF → TaF + H⁺ + 2 e⁻", "eV": {"ωB97M-V": 16.13, "PBE0-D3(BJ)": 16.55, "r²SCAN-D4": 16.72, "B2GP-PLYP-D3(BJ)": 16.32, "CCSD(T)": 16.25}, "agreement": "They agree on its sign, and span 0.59 eV (4% of ωB97M-V's).", "of_which_eV": {"zero-point": -0.13, "spin–orbit": -0.2}, "dissociation_energy_of_TaHF⁺_into_these_in_ωB97M-V_eV": 8.62}, {"dissociative attachment": "e⁻ + TaHF → TaF⁻ + H", "eV": {"ωB97M-V": 2.13, "PBE0-D3(BJ)": 2.22, "r²SCAN-D4": 2.32, "B2GP-PLYP-D3(BJ)": 2.2, "CCSD(T)": 2.08}, "agreement": "They agree on its sign, and span 0.24 eV (11% of ωB97M-V's).", "of_which_eV": {"zero-point": -0.14, "spin–orbit": -0.06}, "dissociation_energy_of_TaHF⁻_into_these_in_ωB97M-V_eV": 3.31}, {"dissociative attachment": "e⁻ + TaHF → TaF + H⁻", "eV": {"ωB97M-V": 1.92, "PBE0-D3(BJ)": 2.33, "r²SCAN-D4": 2.43, "B2GP-PLYP-D3(BJ)": 2.23, "CCSD(T)": 1.93}, "agreement": "They agree on its sign, and span 0.51 eV (27% of ωB97M-V's).", "of_which_eV": {"zero-point": -0.13, "spin–orbit": -0.2}, "dissociation_energy_of_TaHF⁻_into_these_in_ωB97M-V_eV": 3.09}, {"ion pair": "e⁻ + TaHF → TaF⁺ + H⁻ + e⁻", "eV": {"ωB97M-V": 9.66, "PBE0-D3(BJ)": 9.78, "r²SCAN-D4": 9.76, "B2GP-PLYP-D3(BJ)": 9.81, "CCSD(T)": 9.64}, "agreement": "They agree on its sign, and span 0.17 eV (2% of ωB97M-V's).", "of_which_eV": {"zero-point": -0.13, "spin–orbit": -0.01}}]}, {"parts": [{"species": "TaH", "name": "tantalum monohydride", "spins": {"TaH": "triplet", "TaH⁺": "quartet", "TaH⁻": "quartet"}, "in_ωB97M-V_eV": {"adiabatic ionisation energy": 7.33, "adiabatic electron affinity": 0.7}}, {"species": "F", "name": "fluorine atom", "spins": {"F": "doublet", "F⁺": "triplet", "F⁻": "singlet"}, "in_ωB97M-V_eV": {"adiabatic ionisation energy": 17.43, "adiabatic electron affinity": 3.34}}], "thresholds": [{"bond dissociation energy at 0 K": "TaHF → TaH + F", "eV": {"ωB97M-V": 6.26, "PBE0-D3(BJ)": 6.48, "r²SCAN-D4": 6.52, "B2GP-PLYP-D3(BJ)": 6.34, "CCSD(T)": 6.29}, "agreement": "They agree on its sign, and span 0.26 eV (4% of ωB97M-V's).", "of_which_eV": {"zero-point": -0.06, "spin–orbit": -0.33}}, {"dissociative ionisation": "e⁻ + TaHF → TaH⁺ + F + 2 e⁻", "eV": {"ωB97M-V": 13.59, "PBE0-D3(BJ)": 13.57, "r²SCAN-D4": 13.73, "B2GP-PLYP-D3(BJ)": 13.56, "CCSD(T)": 13.62}, "agreement": "They agree on its sign, and span 0.17 eV (1% of ωB97M-V's).", "of_which_eV": {"zero-point": -0.05, "spin–orbit": -0.17}, "dissociation_energy_of_TaHF⁺_into_these_in_ωB97M-V_eV": 6.08}, {"dissociative ionisation": "e⁻ + TaHF → TaH + F⁺ + 2 e⁻", "eV": {"ωB97M-V": 23.69, "PBE0-D3(BJ)": 23.91, "r²SCAN-D4": 24.04, "B2GP-PLYP-D3(BJ)": 23.71, "CCSD(T)": 23.62}, "agreement": "They agree on its sign, and span 0.42 eV (2% of ωB97M-V's).", "of_which_eV": {"zero-point": -0.06, "spin–orbit": -0.33}, "dissociation_energy_of_TaHF⁺_into_these_in_ωB97M-V_eV": 16.18}, {"dissociative attachment": "e⁻ + TaHF → TaH⁻ + F", "eV": {"ωB97M-V": 5.56, "PBE0-D3(BJ)": 5.59, "r²SCAN-D4": 5.75, "B2GP-PLYP-D3(BJ)": 5.69, "CCSD(T)": 5.5}, "agreement": "They agree on its sign, and span 0.25 eV (4% of ωB97M-V's).", "of_which_eV": {"zero-point": -0.09, "spin–orbit": -0.24}, "dissociation_energy_of_TaHF⁻_into_these_in_ωB97M-V_eV": 6.74}, {"dissociative attachment": "e⁻ + TaHF → TaH + F⁻", "eV": {"ωB97M-V": 2.93, "PBE0-D3(BJ)": 3.26, "r²SCAN-D4": 3.23, "B2GP-PLYP-D3(BJ)": 2.99, "CCSD(T)": 2.95}, "agreement": "They agree on its sign, and span 0.33 eV (11% of ωB97M-V's).", "of_which_eV": {"zero-point": -0.06, "spin–orbit": -0.32}, "dissociation_energy_of_TaHF⁻_into_these_in_ωB97M-V_eV": 4.1}, {"ion pair": "e⁻ + TaHF → TaH⁺ + F⁻ + e⁻", "eV": {"ωB97M-V": 10.26, "PBE0-D3(BJ)": 10.35, "r²SCAN-D4": 10.44, "B2GP-PLYP-D3(BJ)": 10.21, "CCSD(T)": 10.27}, "agreement": "They agree on its sign, and span 0.23 eV (2% of ωB97M-V's).", "of_which_eV": {"zero-point": -0.05, "spin–orbit": -0.17}}]}], "notes": ["In ωB97M-V the lowest dissociative ionisation here is e⁻ + TaHF → TaF⁺ + H + 2 e⁻, at 10.43 eV. It's the lowest in the other methods too.", "In ωB97M-V the lowest dissociative attachment here is e⁻ + TaHF → TaF + H⁻, at 1.92 eV. Another is lower in PBE0-D3(BJ), r²SCAN-D4 and B2GP-PLYP-D3(BJ)."]}, "structures": [{"species": "TaHF", "spin": "quartet", "⟨S²⟩_in_ωB97M-V": 3.76, "spins_relaxed": ["doublet", "quartet"], "electronic_energies_of_other_low_spins_over_this_one_eV": {"doublet": {"ωB97M-V": 0.06, "PBE0-D3(BJ)": 0.24, "r²SCAN-D4": 0.1, "B2GP-PLYP-D3(BJ)": 0.13, "note": "This is a mixture of spins (⟨S²⟩ is 1.18 in ωB97M-V), so the pure doublet's gap may differ much."}}, "starts_relaxed": {"by the learned potential": 18, "by DFT": 10}, "in_ωB97X-D3(BJ)": {"parts": [{"part": "Ta", "count": 1, "Hirshfeld_charge_e": 0.41, "Hirshfeld_spin": 2.94}, {"part": "H", "count": 1, "distances_Å": {"Ta–H": 1.817}, "Hirshfeld_charge_e": -0.17, "Hirshfeld_spin": 0.04}, {"part": "F", "count": 1, "distances_Å": {"Ta–F": 1.871}, "Hirshfeld_charge_e": -0.23, "Hirshfeld_spin": 0.03}], "angles_degrees": {"F–Ta–H": [133]}, "zero_point_energy_eV": 0.175, "harmonic_wavenumbers_cm⁻¹": "386 662 1781", "atoms_Å": "Ta 0.000 0.000 0.000; H 1.651 0.603 0.460; F -1.510 0.849 -0.706"}}, {"species": "TaHF⁺", "spin": "triplet", "⟨S²⟩_in_ωB97M-V": 2.0, "spins_relaxed": ["singlet", "triplet", "quintet"], "electronic_energies_of_other_low_spins_over_this_one_eV": {"singlet": {"ωB97M-V": 0.25, "PBE0-D3(BJ)": 0.3, "r²SCAN-D4": 0.22, "B2GP-PLYP-D3(BJ)": 0.26, "note": "This is a mixture of spins (⟨S²⟩ is 0.98 in ωB97M-V), so the pure singlet's gap may differ much. It's probably about twice as large."}}, "starts_relaxed": {"by the learned potential": 60, "by DFT": 18}, "in_ωB97X-D3(BJ)": {"parts": [{"part": "Ta", "count": 1, "Hirshfeld_charge_e": 1.14, "Hirshfeld_spin": 1.98}, {"part": "H", "count": 1, "distances_Å": {"Ta–H": 1.73}, "Hirshfeld_charge_e": -0.05, "Hirshfeld_spin": 0.01}, {"part": "F", "count": 1, "distances_Å": {"Ta–F": 1.786}, "Hirshfeld_charge_e": -0.09, "Hirshfeld_spin": 0.01}], "angles_degrees": {"F–Ta–H": [107]}, "zero_point_energy_eV": 0.205, "harmonic_wavenumbers_cm⁻¹": "504 795 2015", "atoms_Å": "Ta 0.000 0.000 0.000; H 1.428 0.977 -0.010; F -1.259 0.906 -0.886"}}, {"species": "TaHF⁻", "spin": "triplet", "⟨S²⟩_in_ωB97M-V": 2.03, "spins_relaxed": ["singlet", "triplet", "quintet"], "electronic_energies_of_other_low_spins_over_this_one_eV": {"singlet": {"ωB97M-V": 0.33, "PBE0-D3(BJ)": 0.24, "r²SCAN-D4": -0.01, "B2GP-PLYP-D3(BJ)": 0.19, "note": "This is a mixture of spins (⟨S²⟩ is 1.00 in ωB97M-V), so the pure singlet's gap may differ much. It's probably about twice as large."}}, "starts_relaxed": {"by the learned potential": 44, "by DFT": 23}, "in_ωB97X-D3(BJ)": {"parts": [{"part": "Ta", "count": 1, "Hirshfeld_charge_e": -0.42, "Hirshfeld_spin": 1.99}, {"part": "H", "count": 1, "distances_Å": {"Ta–H": 1.885}, "Hirshfeld_charge_e": -0.26, "Hirshfeld_spin": 0.01}, {"part": "F", "count": 1, "distances_Å": {"Ta–F": 1.921}, "Hirshfeld_charge_e": -0.32, "Hirshfeld_spin": 0.01}], "angles_degrees": {"F–Ta–H": [150]}, "zero_point_energy_eV": 0.143, "harmonic_wavenumbers_cm⁻¹": "205 570 1530", "atoms_Å": "Ta 0.000 0.000 0.000; H 1.677 0.231 0.831; F -1.733 0.693 -0.456"}}], "notes_on_the_results": {"doubts": ["The spin–orbit shift, which is only rough for a transition metal's ions, is 0.33 eV for TaHF → TaH + F (and over 0.3 eV for 2 more thresholds).", "The doublet of TaHF lies too close to its quartet to be sure of its spin.", "In the reference determinant of B2GP-PLYP-D3(BJ), TaHF⁻ is a mixture of spins (⟨S²⟩ is 2.18, against 2.00 for a pure triplet), which makes B2GP-PLYP-D3(BJ) less sure.", "In the reference determinant of CCSD(T), TaF is a mixture of spins (⟨S²⟩ is 2.16, against 2.00 for a pure triplet), which makes CCSD(T) and B2GP-PLYP-D3(BJ) less sure.", "The methods disagree on the spin of TaH: the quintet is lower in PBE0-D3(BJ) and r²SCAN-D4, by up to 0.21 eV. The relaxed TaH is taken as the triplet in every method.", "In the reference determinant of B2GP-PLYP-D3(BJ), TaHF⁻ at the neutral's structure is a mixture of spins (⟨S²⟩ is 2.23, against 2.00 for a pure triplet), which makes B2GP-PLYP-D3(BJ) less sure."]}, "run_times": ["search over shapes, conformers and spins, with the learned potential OrbMol-v2 (3 atoms): 13 s on 4 vCPUs (AMD EPYC).", "ωB97X-D3(BJ) relaxations of a neutral species, with its vibrations, and its single points in four functionals and with spin–orbit coupling, and its ions at that structure, its Hartree–Fock orbitals and its dipole in small fields, in PySCF, 5 runs (1 to 3 atoms): 6 to 463 s each on 4 vCPUs (AMD EPYC).", "CCSD(T) in a quadruple-zeta basis, in PySCF, 3 runs (3 atoms): 82 to 208 s each on 8 vCPUs (AMD EPYC, Intel Xeon).", "search over the ions' shapes, conformers and spins, with the learned potential OrbMol-v2 (3 atoms): 17 s on 4 vCPUs (AMD EPYC).", "ωB97X-D3(BJ) relaxations of a cation, with its vibrations, and its single points in four functionals and with spin–orbit coupling, in PySCF, 5 runs (1 to 3 atoms): 4 to 215 s each on 4 vCPUs (AMD EPYC, Intel Xeon).", "ωB97X-D3(BJ) relaxations of an anion, with its vibrations, and its single points in four functionals and with spin–orbit coupling, in PySCF, 5 runs (1 to 3 atoms): 4 to 380 s each on 4 vCPUs (AMD EPYC).", "CCSD(T) in a quadruple-zeta basis, in PySCF, 12 runs (1 to 2 atoms): 4 to 282 s each on 4 vCPUs (AMD EPYC)."]}